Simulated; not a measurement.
{"formula": "NiCr2O4", "space_group": "Cm", "property": "relaxed structure and ground state", "method": {"name": "r²SCAN+D4", "program": "dft", "in_general": "The crystal is relaxed with density functional theory in a plane-wave PAW code, using r²SCAN+D4, with spin. That is r²SCAN, a meta-GGA functional, with the D4 correction for dispersion forces. DFT starts from a learned potential's guess (PET-MAD or PET-OMat) where that lies near the starting structure, and from the starting structure too where the guess goes far. A few collinear magnetic orders are tried wherever a moment survives, and the relaxation keeps the starting symmetry unless such an order lowers it. All this is at 0 K, for perfectly ordered crystals, without zero-point energy, spin–orbit coupling or a Hubbard U. D4 adds an attraction between pairs of atoms, whose strength goes by their elements, their numbers of neighbours and their estimated charges, and a term for triples. For many elements the pairs' strength can change abruptly with the number of neighbours, which put steps of up to 40 meV per atom in the energies of their measured crystals as we scaled the cells. Such steps turned up with Be, Na, Mg, K, Ca, Cr, Mn, Fe, Co, Ni, Rb, Sr, Tc, Ru, Pd, In, Sn, Cs, Ba, Eu, Re, Os, Tl and Pb, though seldom with some of them. Smaller ones, of up to about 7 meV per atom, also turned up with some of the other elements, most often Mo and W."}, "notes": ["The dispersion term of r²SCAN+D4 can change abruptly with an atom's number of neighbours. As we scaled measured crystals' cells, this put steps of up to 41 meV per atom in the energies of some with Cr, and of up to 12 meV per atom in the energies of some with Ni. We didn't check this crystal or its elements' references for such a step. One could make its cell and energy wrong."], "caution": "Some of these results are doubtful; see the notes after them.", "structure": {"cell": {"a": 9.961, "b": 5.877, "c": 6.047, "beta": 126.59}, "sites": [["Ni", "2a", 0, 0, 0], ["Ni", "2a", 0.2733, 0, 0.7772], ["Cr", "2a", 0.6337, 0, 0.3874], ["Cr", "2a", 0.6382, 0, 0.8924], ["Cr", "4b", 0.3859, 0.2508, 0.3894], ["O", "2a", 0.389, 0, 0.1759], ["O", "2a", 0.3912, 0, 0.6117], ["O", "2a", 0.882, 0, 0.6032], ["O", "2a", 0.8834, 0, 0.1685], ["O", "4b", 0.1333, 0.275, 0.6378], ["O", "4b", 0.1368, 0.277, 0.1409]], "relaxed_in": "r²SCAN+D4", "starting_structure": "a measured one from the Crystallography Open Database", "before_relaxation": {"space_group": "Fd-3m", "origin_choice": 2, "cell": {"a": 8.309}, "sites": [["Ni", "8a", 0.125, 0.125, 0.125], ["Cr", "16d", 0.5, 0.5, 0.5], ["O", "32e", 0.2615, 0.2615, 0.2615]]}}, "values": {"volume_Å3_per_atom": 10.15, "density_g_per_cm3": 5.3, "formation_energy_eV_per_atom": -2.102, "band_gap_eV": 1.12, "least_direct_gap_eV": 1.17, "magnetic_order": "antiferromagnetic", "net_spin_moment_μB_per_formula_unit": 0.0, "largest_atomic_spin_moment_μB": 2.37}, "measured": ["Measured at 302 K, in space group Fd-3m: a = 8.309 Å (Ueno et al., Acta Crystallographica C, 1999; COD 2009226). The relaxed volume is 0.9% smaller. The relaxed crystal is less symmetric than the measured one: its cell's shape differs by strains of up to 3.6%, and its atoms are displaced by up to 0.10 Å."], "notes_on_the_results": {"notes": ["Relaxed NiCr₂O₄: space group Cm, which is within 0.1 Å of space group Imma, 14 atoms in the primitive cell, 10.15 Å³ per atom, 5.30 g/cm³", "The crystal began in space group Fd-3m with 14 atoms in the primitive cell, and lost some of that symmetry.", "Neighbours: Ni1 and Ni2 have 4 O at 1.94 to 1.97 Å [NiO₄ tetrahedron, angles 104 to 123°]. Cr1, Cr2 and Cr3 have 6 O at 1.97 to 2.01 Å [CrO₆ octahedron, angles 82 to 98°]. O1, O2, O3, O4, O5 and O6 have 1 Ni at 1.94 to 1.97 Å and 3 Cr at 1.97 to 2.01 Å. The shortest Cr–Cr distance is 2.88 Å, Ni–Cr 3.26 Å and Ni–Ni 3.45 Å.", "Formation energy: −2.102 eV per atom, from ferromagnetic fcc Ni (space group Fm-3m), antiferromagnetic bcc Cr (space group Im-3m) and O₂ molecules.", "Magnetism: undecided, since the states that were compared may fill their orbitals differently. The results here are for the one that ends lowest, which is antiferromagnetic, with no net moment. Spins are opposed in all of the Cr1–Cr3 pairs at 2.88 Å and in all at 2.90 Å. The moments within atomic spheres, whose radii are about 0.4 of each atom's shortest bond and so grow with it, are Ni2 ±1.56, Ni1 ±1.57, Cr3 ±2.37, Cr2 ±2.36, Cr1 ±2.35, O5 ±0.06, O6 ±0.06, O1 ±0.03, O4 ±0.05 μB.", "This is the lowest state found from 20 collinear starts. On the structure to which parallel spins first relaxed, rougher runs with fewer k-points give the states these energies in meV per Ni or Cr atom, by the share of pairs that are opposed: this order (7/12 of Cr–Cr at 2.93 Å and 1/4 of Ni–Ni at 3.59 Å), −242; 2/3 of Cr–Cr at 2.93 Å and half of Ni–Ni at 3.59 Å, −238; 2/3 of Cr–Cr at 2.93 Å and all of Ni–Ni at 3.59 Å, −228; Cr opposed to Ni, −124; parallel, 0. With each relaxed and with the full k-points, this state lies 85 meV per Ni or Cr atom below parallel spins. The list leaves out further states, from −224 up. In the list, the states at −124 and 0 are metals.", "The starting symmetry leaves electrons in a partly filled degenerate level, which this order's lower symmetry splits. Parallel spins weren't found with it split alike, so the difference between the two isn't a coupling of spins alone, and isn't counted as one.", "The list is from before parallel spins gained 173 meV per Ni or Cr atom, so its differences hold much of that gain, and aren't couplings of the spins.", "Band gap (r²SCAN+D4): 1.12 eV, indirect. The least direct gap is 1.17 eV. That is in the zone of the magnetic cell, which is twice as large as the crystal's primitive cell and folds its bands."]}, "run_times": {"this_calculation": ["r²SCAN+D4 single point, 10 runs (14 atoms, spin-polarised): from 13 s (5×5×5 k-mesh, light settings) to 42 s (9×9×9 k-mesh) on 4 vCPUs (Intel Xeon), summing to 3.4 min.", "r²SCAN+D4 relaxation, 4 runs (spin-polarised): from 23 s (14 atoms, 7×7×7 k-mesh, 5 steps) to 2.4 min (28 atoms, 72 k-points, 2 steps) on 16 vCPUs, summing to 4.8 min.", "r²SCAN+D4 single point, 11 runs (14 atoms): from 5 s (5×5×5 k-mesh, light settings) to 38 s (5×5×5 k-mesh, spin-polarised, light settings) on 4 vCPUs, summing to 3.9 min.", "r²SCAN+D4 single point, 12 runs (spin-polarised): from 9 s (28 atoms, 64 k-points, light settings) to 74 s (28 atoms, 256 k-points) on 16 vCPUs, summing to 5.2 min.", "r²SCAN+D4 relaxation, 6 runs (spin-polarised): from 11 s (14 atoms, 5×5×5 k-mesh, 8 steps) to 2.8 min (28 atoms, 64 k-points, 11 steps) on 16 vCPUs, summing to 6.1 min.", "r²SCAN+D4 single point with band energies, 2 runs (28 atoms, 256 k-points, spin-polarised): 64 s (bands at 87 k-points) and 1.7 min (bands at 27 k-points) on 16 vCPUs.", "Together these used 5.5 vCPU-hours."]}}